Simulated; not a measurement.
{"formula": "C13H18N2O4S", "space_group": "P-1", "property": "refractive index and optical absorption", "method": {"name": "r²SCAN+rVV10 by independent particles, moved to HSE06's gap, without excitons, local fields, phonons or spin–orbit coupling", "program": "dft", "known_error": "In our tests on three crystals of molecules or rare-gas atoms the refractive index was 6 to 9% too high, partly because their relaxed cells are denser than the measured ones."}, "notes": ["Local fields, which are strong in a molecule or a molecular ion, would lower the index most along its bonds, and can halve the birefringence, though they hardly changed a carbonate's.", "The onsets rest on HSE06's gap, which is too narrow in such crystals, and leave out excitons, which lower a real edge and so take back much of that error, or reverse it. In our two tests, that gap lay 0.3 and 0.4 eV above the measured edge of absorption.", "The remaining notes are on the crystal's structure and ground state.", "In a crystal of molecules, the gap in r²SCAN+rVV10 was typically 35 to 45% narrower than by G₀W₀ in our tests."], "structure": {"cell": {"a": 7.837, "b": 8.892, "c": 10.092, "alpha": 87.37, "beta": 80.49, "gamma": 75.45}, "sites": [["C", "2i", 0.0445, 0.3277, 0.3674], ["C", "2i", 0.0665, 0.2671, 0.1254], ["C", "2i", 0.0823, 0.5267, 0.1867], ["C", "2i", 0.0972, 0.7705, 0.256], ["C", "2i", 0.1418, 0.8633, 0.3589], ["C", "2i", 0.1326, 0.3563, 0.225], ["C", "2i", 0.2913, 0.9113, 0.9262], ["C", "2i", 0.3365, 0.2993, 0.206], ["C", "2i", 0.3629, 0.1852, 0.6074], ["C", "2i", 0.3741, 0.3388, 0.5892], ["C", "2i", 0.3941, 0.1185, 0.7304], ["C", "2i", 0.412, 0.4151, 0.6934], ["C", "2i", 0.439, 0.3355, 0.8135], ["H", "2i", 0.0614, 0.4341, 0.8133], ["H", "2i", 0.0775, 0.6873, 0.8699], ["H", "2i", 0.0169, 0.9424, 0.4037], ["H", "2i", 0.1005, 0.6366, 0.6265], ["H", "2i", 0.0823, 0.3922, 0.4423], ["H", "2i", 0.0808, 0.2045, 0.3916], ["H", "2i", 0.0909, 0.1441, 0.1519], ["H", "2i", 0.1312, 0.278, 0.0223], ["H", "2i", 0.1522, 0.5471, 0.0874], ["H", "2i", 0.162, 0.9945, 0.9323], ["H", "2i", 0.2049, 0.7926, 0.4366], ["H", "2i", 0.2272, 0.9357, 0.3088], ["H", "2i", 0.2771, 0.7935, 0.944], ["H", "2i", 0.3331, 0.1209, 0.5292], ["H", "2i", 0.3526, 0.3975, 0.4945], ["H", "2i", 0.3742, 0.9394, 0.9933], ["H", "2i", 0.42, 0.5351, 0.6845], ["H", "2i", 0.4683, 0.3919, 0.897], ["O", "2i", 0.0349, 0.8265, 0.1572], ["O", "2i", 0.1292, 0.618, 0.2837], ["O", "2i", 0.2978, 0.8682, 0.6668], ["O", "2i", 0.433, 0.3766, 0.1429], ["N", "2i", 0.3951, 0.1553, 0.261], ["N", "2i", 0.4311, 0.1876, 0.8318], ["S", "2i", 0.3979, 0.9177, 0.7581]], "relaxed_in": "r²SCAN+rVV10", "starting_structure": "a measured one from the Crystallography Open Database"}, "values": {"refractive_index_at_long_wavelengths": 1.67, "electronic_permittivity": 2.79, "refractive_index_at_589_nm": 1.69, "refractive_index_at_589_nm_by_polarisation": {"at 35° from a": 1.59, "at 32° from c": 1.71, "at 27° from b": 1.77}, "birefringence_at_long_wavelengths": 0.169, "birefringence_at_589_nm": 0.186, "abbe_number": 40, "onset_of_direct_absorption_at_1_per_μm_eV": 4.85, "onset_above_band_gap_eV": 0.01, "onset_of_direct_absorption_at_10_per_μm_eV": 4.9, "direct_absorption_at_589_nm_per_μm": 0, "efficiency_of_an_ideal_solar_cell_0.5_μm_thick_by_direct_absorption_percent": 0.0}, "ground_state": {"method": "r²SCAN+rVV10", "program": "dft", "energy_above_hull_meV_per_atom": 219, "magnetic_order": "none"}, "notes_on_the_results": {"notes": ["Every transition is moved up by 1.22 eV, which makes the least direct gap 4.85 eV, as in HSE06. That is also its band gap, to within 0.02 eV.", "The transition across r²SCAN+rVV10's least direct gap, at Γ, is weak: its Kane energy 2|p|²/m is 0.24 eV, as a mean over polarisations. That is summed over the 2 transitions within about 0.03 eV of the lowest. The first transition at that point whose mean Kane energy is 1 eV or more lies 1.29 eV higher. But absorption is strong just above that gap, so the transition across the least direct gap doesn't describe the edge.", "Some polarisation reaches 1 per μm at 4.85 eV, and at 5.80 eV all of them do, a spread of 0.95 eV. The first polarisation lies nearly perpendicular to the ac plane and the last at 32° from c, 77° apart. In between, the strongest absorption falls back to 0.18 per μm, at 5.14 eV.", "Up to 12 eV, the mean ε₂, smoothed by 0.1 eV, has 5 peaks, of which the lowest in energy and the most prominent are 0.51 at 5.0 eV, 1.9 at 6.2 eV, 3.1 at 6.8 eV and 2.3 at 9.5 eV.", "The remaining notes are on the crystal's structure and ground state.", "Its volume ends 8% smaller than in the measured structure from which it began. The calculation leaves out thermal and zero-point expansion."]}, "run_times": {"this_property": ["HSE06 single point with band energies (76 atoms, 12 k-points, bands at 7 k-points): 55 s on 32 vCPUs (Intel Xeon).", "r²SCAN+rVV10 single point with independent-particle optics (76 atoms, 30 k-points, 281 bands, k·p interpolation between the k-points): 44 s on 16 vCPUs (AMD EPYC).", "r²SCAN+rVV10 single point with independent-particle optics (76 atoms, 30 k-points, 1 k-point for the optics, 110 empty bands): 22 s on 16 vCPUs (AMD EPYC).", "Together these used 47 vCPU-minutes."]}}